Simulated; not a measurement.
{"formula": "Sr2PbF8", "space_group": "Cm", "property": "band gap", "method": {"name": "HSE06, without phonons or spin–orbit coupling, but for the values that name the coupling", "program": "dft"}, "notes": ["HSE06's band edges were sought on its k-mesh, at points where the ground state's bands lie at or near their edges, and where its own levels pointed to a narrower gap. So a place that symmetry doesn't fix is usually taken from those bands, and is only rough.", "The change that spin–orbit coupling makes to the gap is from HSE06 made self-consistent with it.", "Coordinates of k are in the reciprocal axes of the conventional cell."], "values": {"band_gap_eV": 4.35, "gap_type": "indirect", "valence_top_at": "near k = (0.38, 0.02, 0)", "conduction_bottom_at": "Γ", "least_direct_gap_eV": 4.44, "least_direct_gap_at": "Γ", "band_gap_with_spin_orbit_eV": 4.37, "least_direct_gap_with_spin_orbit_eV": 4.46}, "structure": {"cell": {"a": 6.459, "b": 14.008, "c": 4.12, "beta": 126.39}, "sites": [["Sr", "4b", 0, 0.1742, 0], ["Pb", "2a", 0.4904, 0, 0.0639], ["F", "2a", 0.1755, 0, 0.1125], ["F", "2a", 0.6464, 0, 0.6988], ["F", "4b", 0.0066, 0.2773, 0.497], ["F", "4b", 0.2782, 0.396, 0.3069], ["F", "4b", 0.2788, 0.1202, 0.7493]], "relaxed_in": "r²SCAN", "starting_structure": "a calculated one from the Alexandria database"}, "ground_state": {"method": "r²SCAN", "program": "dft", "energy_above_hull_meV_per_atom": 33, "band_gap_eV": 3.04, "band_gap_with_spin_orbit_eV": 3.07, "magnetic_order": "none"}, "notes_on_the_results": {"notes": ["The remaining notes are on the crystal's structure and ground state.", "The crystal's relaxation began in space group P1 with 11 atoms in the primitive cell, and ended within 0.03 Å of the higher symmetry of space group Cm."], "on_the_method": {"known_error": "In our tests on ten ionic halides to which it gave 4 to 6 eV, HSE06 was 1.1 to 2.6 eV narrower than the measured band gap."}}, "run_times": {"this_property": ["HSE06 single point with band energies, 2 runs (11 atoms): 8 s (30 k-points, bands at 1 k-point) and 15 s (45 k-points, bands at 9 k-points) on 16 vCPUs (Intel Xeon).", "HSE06+SOC single point with band energies (11 atoms, 30 k-points, bands at 1 k-point): 64 s on 16 vCPUs (Intel Xeon).", "Together these used 23 vCPU-minutes."]}}